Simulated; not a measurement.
{"material": "amorphous B₈₀H₁₀O₅Si₅ at 2.341 g/cm³", "family": "covalent amorphous films", "design": {"base": "B", "second": "H", "second_percent": 10, "third": "Si", "third_percent": 5, "fourth": "O", "fourth_percent": 5, "packing": 99}, "nominal_atomic_percent": {"B": 80.0, "H": 10.0, "O": 5.0, "Si": 5.0}, "method": "One cell of this glass, which learned potentials quenched from the melt and DFT then relaxed. One cell's values scatter about the glass's. Springs hindered gas molecules from forming while it was hot, and O from bonding to C or H. The density is an input. So fast a quench leaves far more dangling bonds than a real film has, and the composition may really crystallise or unmix. VASP then calculated the cells in r²SCAN+rVV10 at one k-point, without spin. A cell counts as relaxed if no force is over 0.15 eV/Å. A learned potential proposes how the ions follow a strain or a field, and directions in which it slides are pinned. That can leave one cell's modulus a fifth too high. The moduli are Voigt's averages, an upper bound. Neighbours are counted within 0.4 Å of the sum of their covalent radii but not across four-membered rings, and their means are over the atoms other than hydrogen. The mean bond length averages each kind of bond's median, and leaves out bonds to hydrogen. The formation energy is from the elements' crystals and molecules, whose runs had their own cutoff and k-meshes, with no correction. The electrons' responses are plain r²SCAN's. The spectrum is of independent electrons on a finer mesh, with the empty bands raised by HSE06's shift. The index is at 633 nm, from ε∞ in a finite field, with that spectrum's dispersion. A defect's absorption can pull a cell's index below √ε∞.", "check_against_measurements": {"summary": "Against measurements on deposited films, at their measured densities, this method's mean error, and its root-mean-square error in a change, were: Young's modulus 15% high and 31% (9 cases, and 4 with no value); index 31% high and 76% (10 cases, and 7 with no value); dielectric constant κ 4% low and 23% (13 cases, and 1 with no value). Over amorphous materials of all sorts, they were 1% high and 2% for 50 bond lengths, and 1% high and 13% for 53 coordination numbers. The index did no better than predicting no change. No formation energy or thermal conductivity was compared.", "properties": {"Young's modulus": {"bar": "missed, with an error in a change of 31%, against a bar of 22% and 143% for predicting no change", "least_change_taken_as_resolved": "37%"}, "dielectric constant κ": {"bar": "missed, with an error in a change of 23%, against a bar of 15% and 40% for predicting no change", "least_change_taken_as_resolved": "27%"}, "mean bond length": {"bar": "missed, with an error in a change of 2.7% among films, against a bar of 2% and 22% for predicting no change", "least_change_taken_as_resolved": "4%"}, "mean coordination number": {"bar": "missed, with an error in a change of 13% (15% among films), against a bar of 10% and 69% for predicting no change", "least_change_taken_as_resolved": "17%"}}, "failed": {"refractive index": "an error in a change of 76%, against a bar of 3.5% and 18% for predicting no change"}}, "doubts": [], "atoms_in_the_cell": {"B": 85, "H": 11, "O": 5, "Si": 5}, "density_g_per_cm3": 2.341, "youngs_modulus_gpa": 291.199, "mean_coordination": 5.516, "mean_bond_length_angstrom": 1.763, "formation_energy_ev_per_atom": 0.046, "pressure_gpa": 6.47, "bulk_modulus_gpa": 165.941, "shear_modulus_gpa": 120.577, "electronic_dielectric_constant": 12.438, "hse06_gap_between_levels_at_gamma_ev": 1.199, "failures": [], "structure_from_the_learned_potential": {"cubic_cell_side_angstrom": 9.345, "positions_angstrom": {"B": [[2.134, 7.556, 8.288], [0.973, 3.929, 5.252], [1.7, 8.959, 7.442], [1.73, 1.033, 8.322], [2.53, 1.908, 1.505], [1.391, 3.131, 2.216], [1.183, 7.889, 1.882], [9.054, 2.615, 0.316], [7.507, 7.535, 2.092], [2.073, 1.407, 5.908], [7.794, 3.169, 7.054], [2.071, 2.262, 7.329], [7.969, 6.246, 7.226], [5.241, 1.725, 8.548], [6.677, 6.942, 6.448], [6.778, 8.464, 3.342], [8.931, 8.187, 1.451], [5.729, 1.875, 0.979], [2.724, 6.041, 3.827], [3.047, 3.627, 7.404], [3.82, 4.092, 5.967], [2.019, 0.607, 0.576], [3.598, 2.329, 6.186], [2.93, 6.47, 7.279], [6.221, 2.666, 7.561], [4.834, 9.077, 6.355], [0.215, 0.251, 7.934], [1.344, 7.178, 4.693], [0.446, 4.077, 8.638], [1.323, 3.763, 7.264], [2.316, 4.888, 6.443], [5.473, 8.102, 8.922], [2.411, 8.109, 0.641], [2.88, 9.154, 8.654], [1.161, 2.058, 4.618], [9.208, 6.302, 4.211], [5.752, 0.345, 0.082], [8.486, 0.679, 6.771], [7.477, 6.895, 3.677], [8.76, 9.239, 5.32], [7.583, 3.221, 8.704], [1.301, 6.72, 3.09], [0.223, 5.515, 0.15], [5.303, 7.627, 7.183], [7.391, 2.448, 0.89], [2.556, 6.419, 5.614], [0.544, 4.069, 0.989], [7.889, 0.448, 3.885], [0.458, 7.892, 7.929], [8.878, 6.527, 2.508], [5.946, 3.225, 9.257], [5.425, 6.115, 5.691], [0.36, 0.621, 4.106], [0.725, 2.507, 6.224], [2.63, 4.621, 4.751], [8.662, 5.179, 1.568], [7.151, 8.905, 8.691], [7.196, 4.491, 4.745], [8.803, 8.699, 9.158], [4.794, 1.435, 6.958], [1.042, 8.763, 5.128], [2.883, 1.873, 4.533], [7.492, 8.152, 4.964], [8.288, 4.719, 8.069], [6.253, 5.786, 4.036], [0.814, 7.128, 0.088], [3.742, 3.297, 4.458], [5.027, 8.314, 3.207], [9.171, 7.551, 5.522], [7.142, 0.761, 0.915], [4.533, 8.575, 4.798], [7.857, 4.747, 6.314], [0.236, 0.147, 2.44], [2.061, 3.263, 3.782], [0.849, 1.479, 1.606], [4.053, 7.305, 6.002], [4.554, 6.889, 4.389], [6.325, 3.923, 6.194], [7.781, 9.247, 2.166], [0.399, 1.05, 0.018], [6.586, 6.992, 8.23], [8.891, 4.756, 4.853], [1.569, 8.636, 3.47], [6.46, 8.657, 6.289], [4.441, 0.174, 8.151]], "H": [[4.724, 3.322, 3.795], [3.761, 5.857, 7.856], [6.453, 3.358, 4.978], [5.796, 5.018, 3.068], [3.173, 2.716, 0.914], [3.462, 1.302, 2.221], [7.346, 5.06, 1.367], [6.745, 7.067, 1.323], [7.357, 1.503, 4.073], [5.202, 1.966, 2.032], [3.624, 3.841, 8.412]], "O": [[1.981, 9.303, 6.076], [9.155, 7.069, 6.912], [8.648, 2.176, 6.512], [5.104, 4.772, 6.247], [7.206, 0.119, 7.267]], "Si": [[3.342, 0.289, 3.464], [8.609, 3.288, 2.371], [6.614, 5.145, 9.268], [4.335, 7.812, 1.234], [4.391, 5.974, 2.613]]}}, "structure_relaxed_by_dft": {"cubic_cell_side_angstrom": 9.345, "positions_angstrom": {"B": [[2.182, 7.537, 8.272], [1.021, 3.913, 5.224], [1.719, 8.943, 7.436], [1.738, 1.028, 8.32], [2.543, 1.796, 1.541], [1.733, 3.132, 2.122], [1.142, 7.882, 1.912], [8.989, 2.537, 0.435], [7.503, 7.566, 2.069], [2.086, 1.421, 5.914], [7.84, 3.177, 7.07], [2.081, 2.26, 7.347], [7.95, 6.21, 7.271], [5.298, 1.708, 8.463], [6.643, 6.87, 6.378], [6.783, 8.458, 3.357], [8.921, 8.291, 1.457], [5.64, 1.899, 0.961], [2.825, 5.978, 3.739], [3.039, 3.653, 7.447], [3.83, 4.078, 5.999], [2.057, 0.601, 0.551], [3.609, 2.328, 6.169], [3.007, 6.47, 7.262], [6.3, 2.7, 7.608], [4.827, 9.034, 6.317], [0.229, 0.241, 7.932], [1.265, 7.153, 4.778], [0.397, 3.976, 8.749], [1.313, 3.757, 7.322], [2.333, 4.901, 6.468], [5.489, 8.103, 8.951], [2.428, 8.093, 0.652], [2.9, 9.145, 8.636], [1.176, 2.085, 4.621], [9.19, 6.333, 4.216], [5.852, 0.398, 0.013], [8.505, 0.647, 6.755], [7.492, 6.889, 3.646], [8.738, 9.247, 5.314], [7.637, 3.281, 8.749], [1.377, 6.79, 3.138], [0.411, 5.44, 0.28], [5.278, 7.617, 7.171], [7.272, 2.612, 1.049], [2.548, 6.414, 5.576], [0.55, 3.933, 1.14], [7.927, 0.468, 3.881], [0.483, 7.854, 7.957], [8.963, 6.672, 2.49], [5.884, 3.245, 9.222], [5.406, 6.071, 5.585], [0.36, 0.655, 4.13], [0.741, 2.517, 6.238], [2.64, 4.625, 4.77], [8.809, 5.218, 1.723], [7.208, 8.81, 8.652], [7.216, 4.385, 4.656], [8.829, 8.657, 9.151], [4.704, 1.357, 6.949], [1.024, 8.779, 5.122], [2.909, 1.86, 4.541], [7.531, 8.099, 4.925], [8.329, 4.705, 8.029], [6.301, 5.756, 4.019], [0.942, 7.072, 0.078], [3.771, 3.281, 4.494], [5.022, 8.287, 3.144], [9.155, 7.584, 5.549], [7.002, 0.875, 1.086], [4.647, 8.53, 4.729], [7.873, 4.745, 6.264], [0.155, 0.258, 2.479], [2.122, 3.25, 3.788], [0.84, 1.488, 1.563], [4.047, 7.305, 5.942], [4.418, 6.823, 4.331], [6.352, 3.883, 6.168], [7.75, 9.292, 2.198], [0.395, 0.966, 0.037], [6.552, 6.947, 8.205], [8.973, 4.792, 4.875], [1.531, 8.664, 3.483], [6.459, 8.604, 6.265], [4.487, 0.13, 8.163]], "H": [[4.755, 3.355, 3.833], [3.861, 5.86, 7.837], [6.458, 3.247, 5.016], [5.731, 5.167, 2.904], [2.881, 2.974, 1.208], [3.495, 1.173, 2.179], [7.55, 5.253, 1.051], [6.775, 7.08, 1.29], [7.342, 1.501, 4.069], [4.992, 2.085, 1.94], [3.623, 3.884, 8.454]], "O": [[1.999, 9.3, 6.06], [9.125, 7.078, 6.929], [8.642, 2.172, 6.497], [5.136, 4.738, 6.22], [7.209, 0.044, 7.233]], "Si": [[3.314, 0.267, 3.496], [7.845, 3.808, 2.659], [6.447, 5.141, 9.136], [4.355, 7.732, 1.239], [4.295, 5.777, 2.45]]}}, "run_times": ["melt and quenches on learned NEPs in LAMMPS, and an anneal on PET-MAD-S 1.6, 6 runs (106 to 108 atoms): 3,624 to 3,923 s each on 4 vCPUs (Intel Xeon).", "r²SCAN+rVV10 relaxation in VASP, 6 runs (106 to 108 atoms): 514 to 1,170 s each on 16 vCPUs (AMD EPYC).", "r²SCAN response to a field in VASP, 3 runs (106 to 108 atoms): 704 to 1,483 s each on 16 vCPUs (AMD EPYC).", "a step, with no result: 3,328 s on 16 vCPUs (AMD EPYC).", "r²SCAN+rVV10 force constants in VASP, 2 runs (106 atoms): 387 to 483 s each on 16 vCPUs (AMD EPYC).", "r²SCAN+rVV10 elastic constants in VASP, 6 runs (106 to 108 atoms): 645 to 1,494 s each on 16 vCPUs (AMD EPYC, Intel Xeon).", "HSE06 levels in VASP, 4 runs (106 to 108 atoms): 48 to 61 s each on 16 vCPUs (AMD EPYC, Intel Xeon).", "r²SCAN optical spectrum in VASP, 4 runs (106 to 108 atoms): 195 to 257 s each on 16 vCPUs (AMD EPYC).", "r²SCAN+rVV10 force constants in VASP, with no result: 340 s on 16 vCPUs (Intel Xeon).", "r²SCAN response to a field in VASP, with no result: 2,775 s on 16 vCPUs (AMD EPYC)."]}